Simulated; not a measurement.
{"formula": "Cr5Si3", "space_group": "I4/mcm", "property": "a calculation that gave no result", "of": "relaxed structure and ground state", "method": {"name": "OFR2", "program": "VASP 6.6.1", "in_general": "The crystal is relaxed with density functional theory in VASP, a plane-wave PAW code, using OFR2, a meta-GGA functional that takes the density's Laplacian in place of the orbitals' kinetic energy, with spin. DFT starts from a learned potential's guess (PET-MAD or PET-OMat) where that lies near the starting structure, and from the starting structure too where the guess goes far. A few collinear magnetic orders are tried wherever a moment survives, and the relaxation keeps the starting symmetry unless such an order lowers it. All this is at 0 K, for perfectly ordered crystals, without zero-point energy, spin–orbit coupling, a Hubbard U or long-range dispersion forces. VASP gives the energies, forces and stresses, and our own optimiser moves the atoms and the cell, with the stress corrected for the finite cutoff. In our tests 14 of 17 magnets with up to four atoms gave a result, for 4 to 38 core-hours each, and most larger ones hadn't after three hours on 16 CPUs. Its stress missed its energy's slope by enough to move the volumes of elemental H, Mn and Fe by 4 to 5%, and its forces on Zr were noisy by up to 0.08 eV/Å. Two elements that it doesn't take here converged in it to energies that seem too low by over 0.1 eV per atom, and a compound could do the same."}, "notes": ["Its times may leave out other runs that it had begun."], "structure": {"relaxed_in": null, "starting_structure": "a measured one from the Crystallography Open Database", "before_relaxation": {"space_group": "I4/mcm", "cell": {"a": 9.17, "c": 4.636}, "sites": [["Cr", "4b", 0, 0.5, 0.25], ["Cr", "16k", 0.075, 0.224, 0], ["Si", "4a", 0, 0, 0.25], ["Si", "8h", 0.165, 0.665, 0]]}}, "notes_on_the_results": {"notes": ["The electrons settled in another state when the bands were calculated."]}, "run_times": {"this_calculation": ["VASP, OFR2 single point, 5 runs (16 atoms, light settings): from 5.6 min (160 k-points) to 28 min (160 k-points, spin-polarised) on 4 vCPUs (AMD EPYC), summing to 73 min.", "VASP, OFR2 single point, 17 runs: from 4.1 min (16 atoms, 320 k-points) to 42 min (32 atoms, 80 k-points, spin-polarised, light settings) on 16 vCPUs, summing to 4.8 h.", "The learned potential PET-OMat, finite-difference Hessian to precondition DFT's relaxation, 7 runs (16 atoms): 10 to 12 s each on 4 vCPUs (AMD EPYC), summing to 74 s.", "VASP, OFR2 relaxation, 4 runs (16 atoms): from 4.3 min (160 k-points, 3 steps) to 1.7 h (160 k-points, spin-polarised, 6 steps) on 16 vCPUs, summing to 2.1 h.", "VASP, OFR2 relaxation, 2 runs (16 atoms, spin-polarised): 54 min (320 k-points, 5 steps) and 90 min (160 k-points, 6 steps) on 32 vCPUs (AMD EPYC).", "VASP, OFR2 relaxation, with its SCF unconverged, 2 runs (16 atoms, 160 k-points, spin-polarised): 63 to 66 min each on 16 vCPUs (AMD EPYC).", "VASP, check of an input that wasn't run, unfinished: 2 s on 16 vCPUs (AMD EPYC).", "VASP, OFR2 single point with band energies, 2 runs (16 atoms, 320 k-points, bands at 101 k-points, spin-polarised): 17 to 18 min each on 32 vCPUs (Intel Xeon).", "Together these used 244 vCPU-hours."]}}